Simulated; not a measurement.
{"material": "amorphous Ta₇₀Al₃₀ oxide", "family": "optical oxide films and glasses", "design": {"base": "Ta", "second": "Al", "second_percent": 30, "third": null, "third_percent": 0, "fourth": null, "fourth_percent": 0}, "nominal_atomic_percent": {"Al": 9.38, "O": 68.75, "Ta": 21.88}, "method": "One cell of this glass, which learned potentials quenched from the melt and DFT then relaxed. One cell's values scatter about the glass's. Springs kept the hot anions from pairing. So fast a quench leaves more disorder than a real glass has, and the composition may really crystallise or unmix. VASP then calculated the cells in r²SCAN+rVV10 at one k-point, without spin. A cell counts as relaxed if no force is over 0.15 eV/Å. A learned potential proposes how the ions follow a strain or a field, and directions in which it slides are pinned. That can leave one cell's modulus a fifth too high. The moduli are Voigt's averages, an upper bound. Neighbours are counted within 1.32 times the cation's usual distance to its three nearest anions, and their means are over the cations. The mean bond length averages each kind of bond's median. The formation energy is from the elements' crystals and molecules, whose runs had their own cutoff and k-meshes, with no correction. The electrons' responses are plain r²SCAN's. The spectrum is of independent electrons on a finer mesh, with the empty bands raised by HSE06's shift. Tauc's line is fitted where α is 30,000 to 200,000 per cm, and no gap is given where it ends well below the cells' lowest transitions. The index is at 633 nm, from ε∞ in a finite field, with that spectrum's dispersion.", "check_against_measurements": {"summary": "Against measurements on dense films and bulk glasses of oxides and oxynitrides, this method's mean error, and its root-mean-square error in a change, were: density 1% low and 5% (45 cases); Young's modulus 18% low and 21% (29 cases); index 1% high and 3% (34 cases); dielectric constant κ 3% low and 37% (76 cases); Tauc gap 13% low and 23% (31 cases, and 1 with no value). Over amorphous materials of all sorts, they were 1% high and 2% for 50 bond lengths, and 1% high and 13% for 53 coordination numbers. No formation energy or thermal conductivity was compared.", "properties": {"density": {"bar": "met", "least_change_taken_as_resolved": "12%"}, "Young's modulus": {"bar": "missed, with an error in a change of 21% (23% among films), against a bar of 11% and 64% for predicting no change", "least_change_taken_as_resolved": "26%"}, "refractive index": {"bar": "missed, with an error in a change of 4.1% among films, against a bar of 3.5% and 19% for predicting no change", "least_change_taken_as_resolved": "7%"}, "dielectric constant κ": {"bar": "missed, with an error in a change of 37% (45% among films), against a bar of 15% and 90% for predicting no change", "least_change_taken_as_resolved": "57%"}, "Tauc gap": {"bar": "missed, with an error in a change of 23%, against a bar of 9% and 39% for predicting no change", "least_change_taken_as_resolved": "26%"}, "mean bond length": {"bar": "missed, with an error in a change of 2.7% among films, against a bar of 2% and 22% for predicting no change", "least_change_taken_as_resolved": "4%"}, "mean coordination number": {"bar": "missed, with an error in a change of 13% (15% among films), against a bar of 10% and 69% for predicting no change", "least_change_taken_as_resolved": "17%"}}}, "atoms_in_the_cell": {"Al": 9, "O": 71, "Ta": 23}, "density_g_per_cm3": 6.323, "youngs_modulus_gpa": 82.608, "mean_coordination": 5.125, "mean_bond_length_angstrom": 1.903, "formation_energy_ev_per_atom": -3.026, "static_dielectric_constant": 12.701, "refractive_index": 1.937, "tauc_gap_ev": 4.868, "bulk_modulus_gpa": 60.376, "shear_modulus_gpa": 32.473, "electronic_dielectric_constant": 3.62, "hse06_gap_between_levels_at_gamma_ev": 4.79, "failures": [], "structure_from_the_learned_potential": {"cubic_cell_side_angstrom": 11.456, "positions_angstrom": {"Al": [[8.867, 8.586, 2.332], [7.655, 6.347, 4.413], [3.987, 7.472, 10.687], [7.81, 3.842, 3.08], [9.468, 2.23, 0.49], [2.205, 11.215, 6.238], [10.05, 11.23, 2.439], [7.171, 0.649, 9.205], [2.686, 4.645, 7.283]], "O": [[9.976, 9.905, 10.886], [6.777, 4.694, 4.285], [4.593, 3.373, 3.862], [11.452, 0.616, 3.032], [0.864, 7.191, 0.746], [3.526, 10.89, 10.751], [8.058, 0.25, 5.742], [11.286, 7.055, 5.146], [0.178, 10.455, 8.888], [1.526, 2.781, 4.41], [5.428, 8.503, 10.181], [9.776, 7.287, 1.525], [1.81, 1.381, 6.787], [1.14, 9.689, 11.205], [5.08, 8.205, 7.524], [8.822, 0.142, 8.753], [2.718, 2.215, 2.27], [8.015, 8.031, 3.781], [2.628, 6.104, 10.585], [9.241, 3.427, 1.803], [10.054, 8.989, 7.434], [6.532, 1.347, 1.847], [6.008, 9.851, 4.373], [6.251, 5.016, 6.741], [8.727, 5.456, 3.183], [2.723, 5.012, 1.885], [1.698, 1.029, 9.762], [4.728, 3.001, 11.26], [1.12, 8.092, 7.229], [10.95, 2.349, 11.009], [3.522, 8.785, 5.711], [0.084, 4.868, 1.798], [3.967, 3.823, 6.412], [8.102, 3.044, 6.856], [7.145, 9.028, 6.453], [10.33, 3.727, 5.493], [3.339, 5.444, 4.468], [8.3, 5.053, 8.936], [6.109, 10.868, 8.498], [10.681, 1.306, 5.858], [5.8, 6.855, 4.885], [8.395, 10.738, 3.105], [6.679, 2.232, 8.788], [5.419, 10.487, 1.548], [3.177, 6.312, 7.513], [0.872, 10.236, 5.645], [0.059, 2.857, 8.186], [5.198, 4.316, 8.921], [7.823, 9.264, 1.091], [2.847, 0.262, 4.672], [8.793, 6.093, 5.766], [2.112, 3.617, 11.237], [8.142, 8.835, 9.164], [10.494, 9.55, 2.013], [9.182, 0.605, 1.145], [10.461, 7.503, 10.254], [9.076, 5.311, 11.329], [2.723, 10.398, 7.758], [2.911, 8.519, 9.439], [7.974, 2.602, 11.073], [8.295, 2.402, 3.968], [2.43, 10.86, 2.11], [4.918, 5.93, 10.898], [2.512, 3.9, 8.878], [6.671, 4.108, 1.728], [10.604, 5.862, 7.863], [9.778, 9.548, 4.921], [3.599, 8.306, 0.758], [0.082, 4.88, 10.343], [6.993, 0.098, 10.893], [1.12, 4.543, 6.422]], "Ta": [[3.954, 4.458, 10.275], [9.771, 5.33, 1.603], [6.949, 4.004, 8.151], [0.936, 2.768, 9.876], [6.407, 2.711, 0.616], [11.215, 8.822, 5.999], [6.35, 9.073, 8.72], [2.926, 8.134, 7.557], [8.916, 1.983, 5.62], [9.718, 10.018, 9.046], [10.011, 5.786, 9.707], [5.383, 8.546, 5.559], [0.563, 2.636, 6.297], [7.942, 10.002, 4.925], [11.138, 8.64, 0.357], [1.935, 10.577, 9.564], [1.865, 0.863, 3.229], [3.712, 10.115, 0.951], [2.865, 3.868, 3.425], [1.491, 5.39, 0.492], [5.031, 4.795, 5.21], [10.52, 5.556, 6.043], [7.26, 11.031, 1.175]]}}, "structure_relaxed_by_dft": {"cubic_cell_side_angstrom": 11.332, "positions_angstrom": {"Al": [[8.762, 8.434, 2.344], [7.586, 6.234, 4.451], [4.366, 6.996, 10.961], [7.739, 3.733, 3.062], [9.452, 2.092, 0.624], [2.313, 11.216, 6.084], [9.906, 11.016, 2.763], [7.024, 0.666, 9.234], [2.673, 4.604, 7.264]], "O": [[9.787, 9.845, 10.633], [6.752, 4.546, 4.329], [4.513, 3.365, 3.775], [0.004, 0.669, 3.036], [0.877, 7.216, 0.607], [3.532, 10.691, 10.563], [7.994, 0.212, 5.833], [11.071, 7.109, 4.888], [0.14, 10.291, 8.624], [1.478, 2.822, 4.346], [5.473, 7.942, 9.963], [9.675, 7.189, 1.479], [1.841, 1.451, 6.704], [1.075, 9.737, 11.093], [4.854, 8.222, 7.381], [8.669, 0.219, 8.683], [2.64, 2.266, 2.169], [8.112, 7.961, 3.938], [2.876, 6.031, 10.468], [9.242, 3.344, 1.895], [9.627, 9.319, 6.779], [6.441, 1.279, 2.025], [6.06, 9.823, 4.467], [6.145, 5.098, 6.701], [8.592, 5.416, 3.153], [2.749, 5.108, 1.832], [1.692, 1.042, 9.6], [4.698, 2.625, 11.079], [0.912, 8.154, 7.009], [10.894, 2.295, 10.987], [3.398, 8.668, 5.493], [0.181, 4.879, 1.785], [3.943, 3.779, 6.377], [7.933, 3.04, 6.804], [7.002, 8.786, 6.475], [10.188, 3.736, 5.436], [3.283, 5.436, 4.437], [8.189, 5.074, 8.827], [6.065, 10.607, 8.637], [10.57, 1.288, 5.842], [5.756, 6.776, 4.722], [8.105, 10.597, 3.181], [6.521, 2.243, 8.767], [5.263, 10.354, 1.568], [3.01, 6.298, 7.414], [1.032, 10.245, 5.355], [0.002, 2.884, 8.11], [5.107, 4.421, 8.889], [7.615, 9.059, 1.177], [3.001, 0.433, 4.571], [8.714, 6.034, 5.8], [2.116, 3.584, 11.174], [8.158, 8.629, 8.897], [10.305, 9.453, 1.947], [9.086, 0.504, 1.332], [10.305, 7.454, 10.098], [9.057, 5.172, 11.205], [2.741, 10.354, 7.567], [2.561, 8.539, 9.226], [8.027, 2.527, 11.011], [8.206, 2.266, 3.938], [2.363, 10.704, 2.099], [5.033, 5.403, 11.309], [2.505, 3.798, 8.815], [6.63, 3.915, 1.697], [10.553, 5.912, 7.758], [9.936, 9.927, 4.403], [3.712, 8.087, 0.83], [0.186, 4.891, 10.203], [6.835, 0.275, 10.96], [1.111, 4.57, 6.351]], "Ta": [[3.951, 4.201, 10.322], [9.707, 5.237, 1.612], [6.822, 4.019, 8.088], [0.926, 2.756, 9.782], [6.397, 2.475, 0.601], [11.125, 8.922, 5.643], [6.324, 8.811, 8.55], [2.761, 8.117, 7.408], [8.805, 1.965, 5.615], [9.582, 9.969, 8.765], [9.914, 5.733, 9.569], [5.26, 8.453, 5.44], [0.549, 2.656, 6.224], [8.006, 9.826, 5.053], [10.939, 8.651, 0.293], [1.923, 10.452, 9.396], [1.869, 0.891, 3.169], [3.606, 9.929, 0.913], [2.794, 3.899, 3.325], [1.519, 5.453, 0.419], [4.965, 4.749, 5.143], [10.484, 5.583, 5.938], [7.156, 10.878, 1.347]]}}, "run_times": ["melt and quench on the learned potential PET-MAD-S 1.6 (with VASP's single points, to correct its pressure), 6 runs (96 to 103 atoms): 3,615 to 8,979 s each on 4 vCPUs (AMD EPYC, Intel Xeon).", "r²SCAN+rVV10 relaxation in VASP, 6 runs (96 to 103 atoms): 744 to 1,745 s each on 16 vCPUs (AMD EPYC, Intel Xeon).", "r²SCAN response to a field in VASP, 4 runs (96 to 103 atoms): 1,293 to 2,293 s each on 16 vCPUs (AMD EPYC, Intel Xeon).", "r²SCAN response to a field in VASP (again, by damped steps, as the Born charges had missed their sum rule), 2 runs (96 to 102 atoms): 2,380 to 3,971 s each on 16 vCPUs (AMD EPYC).", "r²SCAN+rVV10 force constants in VASP, 4 runs (96 to 103 atoms): 422 to 758 s each on 16 vCPUs (AMD EPYC, Intel Xeon).", "r²SCAN+rVV10 elastic constants in VASP, 6 runs (96 to 103 atoms): 677 to 2,391 s each on 16 vCPUs (AMD EPYC, Intel Xeon).", "HSE06 levels in VASP, 4 runs (96 to 103 atoms): 196 to 231 s each on 16 vCPUs (AMD EPYC, Intel Xeon).", "r²SCAN optical spectrum in VASP, 4 runs (96 to 103 atoms): 623 to 961 s each on 16 vCPUs (AMD EPYC)."]}